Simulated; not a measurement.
{"formula": "Cu6Zn3As4S12", "space_group": "R3", "property": "band gap's change with temperature", "method": {"name": "the non-adiabatic theory of Allen, Heine and Cardona, with r²SCAN's electrons and harmonic phonons from displaced atoms in a supercell, and a learned potential's thermal expansion", "program": "VASP 6.6.1, with our DFT code for the Born charges, the electronic permittivity and the expansion's effect on the gap; UPET 0.3.1 for the learned potentials; phonopy 4.13.0 to test the phonons; and our own scripts for the force constants, the longest polar waves, Fröhlich's estimate and the expansion", "known_error": "In our tests on tetrahedral group IV, III–V and II–VI semiconductors, 12 slopes near 300 K were typically 12% off measurement, mostly too gentle, and 15 zero-point shifts 40% off (most against the values in Miglio et al., arXiv:2011.12765), mostly too large in size, but other crystals may err far more: in LiH the method missed nearly all of the gap's measured fall from 0 to 300 K."}, "notes": ["Each shift, and each change of the cell, is from the static crystal, whose atoms are at rest. A band edge's shift is positive upward in energy. The edges' wave vectors are the ground state's, and a real or warm crystal may order its valleys otherwise. Excitons, spin–orbit coupling and the phonons' anharmonicity are left out.", "The thermal expansion is by the quasi-harmonic approximation to first order, in the learned potential PET-OMAD, on a structure that the potential relaxed and DFT didn't. Its strains are put on the cell that is given, and DFT gives their effect on the gap.", "Such potentials' expansions are typically 10 to 20% off measurement, and sometimes far more, and they often err on which axis expands more.", "The phonons were calculated in one supercell, of 50 atoms and with one wave vector for its electrons, and interpolated to a mesh of 10×10×10, with a correction for longer polar waves.", "The interpolation has the atoms' dipoles but not their quadrupoles, which overstates the piezoelectric coupling to sound, and can steepen the gap's fall by a few hundredths of a meV/K.", "The real gap of some compounds of Cu widens with warming. If this is such a crystal, even the slope's sign may be wrong. After our tests, and with our DFT code, this method gave PbTe +0.03 meV/K in all and −0.08 at a fixed lattice, against a measured +0.3 to +0.5 (quoted in arXiv:1809.02643).", "Fröhlich's binding, αħω, is what the field of the polar phonons alone would give a carrier at its band edge, and is only for comparison. Its mass is the square of the mean of √m over directions and over the edge's bands, a polar phonon's energy from the edge.", "A band edge's k is in the reciprocal vectors of the cell that is given.", "The gap at 300 K is the ground state's gap plus the shift, so it has that gap's error.", "The remaining notes are on the crystal's structure and ground state.", "r²SCAN puts Cu's and Ag's filled d levels too high, so such a compound's gap is typically 0.6 to 1.1 eV too narrow, and can close."], "structure": {"cell": {"a": 13.43, "c": 9.141}, "sites": [["Cu", "9b", 0.037, 0.592, 0], ["Cu", "9b", 0.0526, 0.1674, 0.6776], ["Zn", "9b", 0.1067, 0.3584, 0.9963], ["As", "3a", 0, 0, 0.3121], ["As", "9b", 0.1629, 0.1168, 0.9969], ["S", "9b", 0.0311, 0.5977, 0.7501], ["S", "9b", 0.0453, 0.1694, 0.4274], ["S", "9b", 0.1052, 0.3551, 0.7393], ["S", "9b", 0.1921, 0.1317, 0.7541]], "relaxed_in": "r²SCAN", "starting_structure": "a calculated one from the Materials Cloud three-dimensional crystals database, as copied in the data set Massive Atomic Diversity"}, "values": {"slope_at_300_K_meV_per_K": -0.37, "zero_point_shift_meV": -84, "shift_at_300_K_meV": -151, "change_from_0_to_300_K_meV": -67, "band_gap_at_300_K_in_r²SCAN_eV": 0.77, "by_vibrations_at_a_fixed_lattice": {"slope_at_300_K_meV_per_K": -0.34, "zero_point_shift_meV": -76, "shift_at_300_K_meV": -139}, "by_thermal_expansion": {"slope_at_300_K_meV_per_K": -0.03, "zero_point_shift_meV": -7, "shift_at_300_K_meV": -12}, "valence_edge_at_a_fixed_lattice": {"at": "Γ", "slope_at_300_K_meV_per_K": -0.03, "zero_point_shift_meV": 11, "shift_at_300_K_meV": 1}, "conduction_edge_at_a_fixed_lattice": {"at": "a point near k = (0, 1, 0.17)", "slope_at_300_K_meV_per_K": -0.37, "zero_point_shift_meV": -65, "shift_at_300_K_meV": -138}, "frohlich_coupling": {"hole": 0.37, "electron": 0.36}, "frohlich_binding_meV": {"hole": 12, "electron": 12}, "frohlich_mass_m_e": {"hole": 0.69, "electron": 0.64}, "mean_electronic_permittivity": 9.6, "mean_static_permittivity": 12.2, "mean_polar_phonon_meV": 34, "mean_phonon_meV": 25, "rms_displacement_along_one_axis_pm": {"S": {"0 K": 5.1, "300 K": 9.7}, "Cu": {"0 K": 5.2, "300 K": 12.2}, "Zn": {"0 K": 4.8, "300 K": 10.9}, "As": {"0 K": 4.4, "300 K": 9.9}}, "volume_change_in_a_learned_potential_percent": {"0 K": 0.6, "300 K": 1.0}, "axes_change_at_300_K_in_a_learned_potential_percent": {"a": 0.3, "c": 0.39}}, "ground_state": {"method": "r²SCAN", "program": "our DFT code", "energy_above_hull_meV_per_atom": 32, "band_gap_eV": 0.92, "magnetic_order": "none"}, "notes_on_the_results": {"notes": ["A second learned potential, PET-MAD, gives its own expansion, likewise of a structure that it relaxed, which moves the gap by −7 meV at 0 K and −13 meV at 300 K, with a slope of −0.035 meV/K.", "Halving that mesh moves the shifts at 0 and 300 K by 5 and 3 meV, and the slope by 0.04 meV/K.", "In VASP's runs for the vibrations, the gap between the wave vectors of the ground state's edges is 0.93 eV before any shift."]}, "run_times": {"this_property": ["Our DFT code, r²SCAN single point, 8 runs (25 atoms): from 14 s (4×4×4 k-mesh) to 21 s (100 k-points) on 16 vCPUs (AMD EPYC), summing to 2.4 min.", "Our DFT code, r²SCAN DFPT permittivity and Born charges with their ground state (25 atoms, 4×4×4 k-mesh, further k-points of its own for the field's response): 2.6 min on 16 vCPUs (AMD EPYC).", "The learned potential PET-OMAD, relaxation, and quasi-harmonic phonons in supercells (25-atom unit cell): 3.8 min on 4 vCPUs (AMD EPYC).", "Our DFT code, r²SCAN single point with band energies, 7 runs (25 atoms, bands at 29 k-points): from 19 s (3×3×3 k-mesh) to 27 s (4×4×4 k-mesh) on 16 vCPUs (AMD EPYC), summing to 2.6 min.", "Our DFT code, r²SCAN single point with band energies, 2 runs (25 atoms, 3×3×3 k-mesh, bands at 3 k-points): 21 to 22 s each on 4 vCPUs (AMD EPYC).", "The learned potential PET-MAD, relaxation, and quasi-harmonic phonons in supercells (25-atom unit cell): 4.8 min on 4 vCPUs (Intel Xeon)."]}}